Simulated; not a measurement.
{"formula": "YUO4", "space_group": "R-3m", "property": "magnetic ground state among collinear orders", "method": {"name": "r²SCAN+U (U = 1 eV on uranium)", "program": "dft", "known_error": "On oxides and halides of Ce and uranium we have tested it on only two measured magnets, which are too few to give its error."}, "notes": ["The moments are spins alone, and a site's is that within a sphere whose radius is about 0.4 of its atom's shortest bond.", "A label such as O2 counts that element's sites, in the structure's order.", "The values with spin–orbit coupling rest on a further run, with no atom moved and the spins started along c. All the others leave it out. A small change in an actinide's spin doesn't show that the coupling matters little.", "The moments on uranium are the spins alone, without the orbital moment, which opposes the spin and is usually as large or larger. The real moments on uranium, and their order, may be quite different, or they may vanish.", "In our tests on UO₂, CeO₂ and CeF₃, the gap in r²SCAN+U was about 1 to 3 eV too narrow (against the measured gaps in Chen and Kaltsoyannis, J. Phys. Chem. C 126, 11426, 2022; Lukens et al., Chemical Science, 2023; and Itoh et al., Journal of Luminescence, 2009).", "With spin–orbit coupling a gap in r²SCAN+U is usually too narrow, so it needn't be nearer the real one than the gap without.", "The nearest spins form triangles, whose three spins can't all be opposed. So a non-collinear order, which this search leaves out, may be lower."], "caution": "Some of these results are doubtful; see the notes after them.", "structure": {"cell": {"a": 3.866, "c": 17.867}, "sites": [["Y", "3a", 0, 0, 0], ["U", "3b", 0, 0, 0.5], ["O", "6c", 0, 0, 0.1312], ["O", "6c", 0, 0, 0.3808]], "relaxed_in": "r²SCAN+U (U = 1 eV on uranium)", "starting_structure": "a calculated one from the Alexandria database"}, "values": {"magnetic_order": "antiferromagnetic", "kind_of_order_is_decided_in_this_method": true, "net_moment_μB_per_formula_unit": 0.0, "site_moments_μB": {"U": [0.86, -0.86], "O2": [0.03, -0.03]}, "with_spin_orbit": {"sizes_of_spin_moments_μB": {"U": 0.78}}, "without_it_on_the_same_k_points": {"sizes_of_spin_moments_μB": {"U": 0.86}}, "list_of_orders": [{"order": "the ground state's order (spins opposed in half of the U–U pairs at 3.84 Å, 1/3 at 6.36 Å and all at 6.59 Å)", "energy_meV_per_magnetic_atom": -8.1}, {"order": "spins opposed in half of the U–U pairs at 3.84 Å, 2/3 at 6.36 Å and all at 6.59 Å", "energy_meV_per_magnetic_atom": -8.1}, {"order": "spins opposed in half of the U–U pairs at 3.84 Å, 1/3 at 6.36 Å and none at 6.59 Å", "energy_meV_per_magnetic_atom": -8.0}, {"order": "spins opposed in all of the U–U pairs at 3.84 Å, 1/3 at 6.36 Å and none at 6.59 Å", "energy_meV_per_magnetic_atom": -1.1}, {"order": "parallel spins", "energy_meV_per_magnetic_atom": 0}]}, "ground_state": {"method": "r²SCAN+U", "program": "dft", "energy_above_hull_meV_per_atom": 0}, "notes_on_the_results": {"notes": ["By their coarse meshes of k-points, the list's energies can be several meV off.", "Spins are opposed in 2/3 of the U–U pairs at 3.87 Å. The spins form alternating (101) layers, 3.3 Å apart.", "This is the lowest state found from eight collinear starts. The list's distances and energies, per U, are from rougher runs with fewer k-points, on the structure relaxed from parallel spins. With the two compared states relaxed and with the full k-points, this state lies 8.2 meV per U below parallel spins. The list leaves out further states, from −1.0 up.", "An order of the f orbitals strains the crystal by up to 1.8% and shifts atoms by up to 0.01 Å, which is averaged out in the structure that is given. Before that averaging, U has 8 O (2 at 2.13, 2 at 2.27 and 4 at 2.34 Å).", "The electrons with a U may settle in several states, and this is the lowest that a search found in this cell. The orbitals with a U have less symmetry than the starting structure, and the atoms were free to follow. An order of f orbitals can distort a crystal far more here than it really does. A run that starts from free atoms' orbitals, with high parallel spins, ends instead in a metal. That lies 48 meV per atom above the lowest state that a search of the orbitals finds, with both on a starting guess that a learned potential had relaxed and DFT hadn't."]}}